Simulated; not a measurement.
{"material": "amorphous Ge₄₃As₉Te₂₅Se₂₃", "nominal_atomic_percent": {"As": 9.0, "Ge": 43.0, "Se": 23.0, "Te": 25.0}, "how_its_cells_were_made": "A learned potential (a NEP) cooled 6 melts of about 100 atoms (starting temperature 1200 K) at 0.7 K/ps, under 0.3 GPa, and another, PET-MAD, annealed them. VASP, in r²SCAN+rVV10 without spin, then relaxed each glass's atoms and volume at 0 K. The melts were cooled under a load, which was chosen to bring six trial glasses near their measured densities. So fast a quench leaves more disorder than a real glass has, and the composition may really crystallise or unmix.", "cell": "Number 5 of 6. One cell's values scatter about the glass's.", "atoms_in_the_cell": {"As": 8, "Ge": 43, "Se": 23, "Te": 25}, "structure": {"method": "A learned potential's quench, last relaxed in r²SCAN+rVV10 by our DFT code.", "cubic_cell_side_angstrom": 14.306, "positions_angstrom": {"As": [[13.59, 8.15, 1.48], [7.68, 9.47, 10.76], [10.92, 5.8, 2.39], [8.94, 5.87, 5.89], [6.61, 12.08, 7.78], [7.2, 1.71, 1.88], [12.15, 4.59, 4.15], [4.53, 12.66, 6.5]], "Ge": [[10.68, 11.09, 0.89], [1.41, 13.44, 8.07], [2.53, 2.51, 9.71], [13.84, 10.08, 10.33], [7.92, 8.2, 8.71], [7.45, 0.08, 8.53], [2.27, 11.57, 2.58], [3.72, 13.68, 2.73], [2.96, 2.54, 0.26], [11.09, 8.25, 3.26], [3.94, 4.63, 9.37], [8.86, 5.2, 3.51], [8.88, 1.72, 12.51], [6.98, 12.72, 11.92], [1.22, 5.92, 11.17], [1.41, 13.58, 11.88], [2.27, 10.99, 8.42], [1.94, 5.49, 3.37], [12.01, 9.62, 7.21], [9.03, 0.8, 0.47], [6.6, 6.44, 5.91], [2.79, 1.45, 3.88], [3.24, 8.33, 13.55], [6.97, 3.87, 0.56], [14.11, 10.04, 14.26], [1.6, 10.92, 4.87], [11.06, 3.91, 10.39], [11.14, 2.41, 3.49], [3.76, 10.46, 10.34], [6.12, 7.77, 11.61], [9.59, 13.89, 5.93], [14.29, 6.44, 14.22], [13.52, 3.61, 9.66], [11.46, 1.14, 8.69], [14.18, 4.15, 2.79], [7.16, 5.51, 10.84], [1.1, 9.32, 12.25], [3.77, 4.14, 6.87], [11.98, 6.65, 8.83], [1.41, 7.99, 2.72], [6.09, 11.25, 10.09], [8.98, 12.66, 14.3], [9.08, 8.11, 4.84]], "Se": [[3.85, 8.06, 10.78], [7.0, 5.74, 2.09], [13.36, 6.76, 12.1], [13.58, 4.25, 0.48], [2.65, 11.39, 12.32], [12.14, 10.92, 13.29], [2.35, 6.08, 14.14], [6.22, 3.76, 9.53], [3.28, 9.41, 2.01], [9.96, 3.03, 8.41], [0.38, 12.03, 1.19], [9.38, 12.55, 11.9], [0.08, 5.77, 8.87], [11.67, 9.17, 9.72], [5.71, 4.29, 5.54], [7.68, 0.9, 6.2], [5.79, 7.42, 7.95], [12.19, 7.27, 6.5], [8.75, 2.76, 3.7], [0.4, 8.89, 4.7], [0.68, 9.22, 8.39], [9.1, 6.33, 9.64], [6.76, 11.78, 14.15]], "Te": [[3.6, 1.51, 6.35], [6.44, 0.98, 11.79], [9.94, 13.07, 8.42], [0.29, 1.59, 3.18], [0.61, 2.23, 7.87], [9.14, 9.72, 6.95], [9.31, 12.03, 4.06], [8.8, 4.38, 12.9], [5.87, 8.08, 14.12], [9.41, 8.89, 1.25], [3.7, 10.12, 6.32], [13.82, 12.81, 9.95], [4.87, 4.04, 13.38], [6.49, 8.38, 4.16], [11.31, 1.37, 11.53], [4.72, 0.4, 0.48], [0.86, 3.09, 11.72], [5.72, 12.79, 4.14], [0.06, 12.75, 5.74], [11.8, 0.91, 5.56], [3.81, 3.61, 2.66], [11.47, 1.47, 1.06], [11.92, 11.92, 3.04], [2.0, 5.81, 5.94], [3.47, 0.07, 10.24]]}}, "density": {"method": "The volume that VASP's r²SCAN+rVV10 gave after the learned potential's quench.", "known_error": "It was about 4% under the measured density in 32 chalcogenide glasses and films.", "g_per_cm3": 4.95}, "thermal_conductivity": {"method": "Calculated by the harmonic theory of Allen and Feldman, in r²SCAN+rVV10 without spin, by our plane-wave PAW DFT code. That relaxed the cell's atoms again at its volume, to 0.003 eV/Å, and found its force constants by perturbation theory, at 300 eV and Γ. They were interpolated to 4×4×4 wavevectors. The long-ranged forces of the Born charges are left out in this cell, where the filled and empty levels at that k-point, which may be a defect's, lie within 0.5 eV, and the levels there are smeared by 0.05 eV. A mode's diffusivity sums its couplings to the others by the heat flux, and we gave that sum's delta function a Gaussian's standard deviation of 0.39 meV, which is four spacings of the lower half of the modes. The modes have Bose–Einstein statistics, and the structure is frozen at every temperature. Anharmonicity, the long free paths of sound waves, any electrons' heat and a film's interfaces are left out.", "known_error": "It usually reads low, and it failed its check on changes. For about 35 chalcogenide glasses and films at room temperature, it gave a median of about 0.75 of the measured value, and 0.6 to 1.15 for eight in ten. Most bulk selenides read about 0.7, as did Ge₂Sb₂Te₅, the best-measured film, while one laboratory's films and two Te-rich glasses mostly read high. It followed the changes among bulk Ge–Ga–Se glasses, but among like tellurides it did worse than assuming none. Other temperatures are unchecked, and many such glasses soften or crystallise below 600 K.", "at_300_k_w_per_m_k": 0.164, "along_x_y_and_z_at_300_k_w_per_m_k": [0.154, 0.165, 0.173], "by_temperature_w_per_m_k": {"100 K": 0.149, "150 K": 0.158, "200 K": 0.161, "250 K": 0.163, "300 K": 0.164, "400 K": 0.165, "500 K": 0.166, "600 K": 0.166}}, "run_times": ["r²SCAN+rVV10 relaxation, perturbation theory and Allen–Feldman sums in our DFT code (99 atoms): 959 s on 16 vCPUs (AMD EPYC)."]}